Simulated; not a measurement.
{"material": "amorphous SiO₂/largely crystalline HfO₂ with an oxide layer of 75% Ti and 25% Yb", "family": "dipole layers between amorphous silica and largely crystalline hafnia", "design": {"dopant": "Ti", "codopant": "Yb", "share": 25}, "added_cations_1e14_per_cm2": {"Ti": 5.44, "Yb": 1.81}, "method": "Learned potentials made this structure. NEP89 quenched the two films, and PET-MAD relaxed them, and then, with every mass set to 25 u, melted the middle of the stack at 5000 K, held it at 3200 K for 4.5 ps, cooled it to 1400 K in 9 ps and then to 100 K, and relaxed it. r²SCAN in VASP at 420 eV (PAW, Γ point, dipole correction) then relaxed it for up to 12 steps, towards 0.12 eV/Å. Atoms tagged 0 stayed where the potentials put them, and those tagged 2 moved as one body. A threshold shift is the vacuum step of a blank, which is the same stack with a layer of HfO₂, less this stack's. The learned potential is poor for open 4f shells, so it melted Lu in place of Yb, and only the DFT relaxation tells the two apart. There Yb is trivalent, with its 4f electrons held in the core, so their levels are left out of the gap. Our DFT code has no PAW file of Eu, Gd or Yb with 4f in the core, so VASP calculated these cells. The undoped ones are our DFT code's.", "check_against_measurements": "This method missed its check: for six elements, differences between mean shifts were 0.32 V off, where 0.25 was allowed and predicting no change gives 0.44. That supports a large change's direction, and not its size. The other quantities are unchecked. Measured with Ti alone, in other stacks: about +0.25 V for 1 nm of its oxide (Maeng et al., Applied Physics Letters 96, 082905, 2010). No measured shift was compared for Yb.", "limits": "There is no silicon channel, gate metal or fixed charge, and the layer was put at the interface by hand. The potentials have no explicit long-range electrostatics. PET-MAD's energies favour large dipoles more than r²SCAN's do, so it probably exaggerates differences between layers. The slab's free faces can set its gap. The melt's height is fixed by an assumed volume for each oxide, which the added thickness mostly repeats.", "note": "This is one small glass. Its step scatters from glass to glass by 0.6 to 1.2 V, depending on the layer, so only the mean of many is a prediction. A state's shares are of its weight inside VASP's PAW spheres, and another division would give other shares.", "zero_of_the_shifts": "The blank only adds HfO₂ to HfO₂, which should shift nothing, yet its vacuum step lies 0.26 ± 0.05 V from that of the stack with no layer, for an unknown cause. So the zero of these shifts is unsure by about that much, and those from the blank were mostly more negative than the measured ones. This layer's mean shift is negative from the blank and positive from the stack with no layer, so the calculation doesn't show which way it moves a threshold.", "threshold_shift_of_all_cells_V": {"mean": -0.087, "standard_error": 0.07, "cells": 126, "mean_from_the_stack_with_no_layer": 0.182}, "r2SCAN": {"vacuum_step_hafnia_less_silica_eV": 0.367, "slab_gap_eV": 3.054, "highest_filled_state_shares": {"O": 0.94, "Si": 0.0, "Hf": 0.04, "Ti": 0.01, "Yb": 0.01}, "lowest_empty_state_shares": {"O": 0.52, "Si": 0.46, "Hf": 0.0, "Ti": 0.02, "Yb": 0.0}, "threshold_shift_V": -1.861, "largest_force_left_eV_per_angstrom": 0.253, "dopants": {"Ti": {"effective_coordination_number": 4.12, "oxygen_bond_angstrom": 1.861, "share_of_its_oxygens_on_Si": 0.25, "share_of_its_oxygens_on_Hf": 0.71}, "Yb": {"effective_coordination_number": 6.6, "oxygen_bond_angstrom": 2.289, "share_of_its_oxygens_on_Si": 0.0, "share_of_its_oxygens_on_Hf": 1.0}}, "Si_O_Si_bridges": 44, "oxygens_on_one_Si": 7, "O_O_bonds": 0}, "HSE06_on_that_structure": {"slab_gap_eV": 4.053}, "structure_from_the_learned_potentials": {"cell_angstrom": [10.5, 10.5, 29.0], "elements": "O Si Si O O Si Si O O Si O O Si O O O O O Si O O O O O O O O O Si O O Si O O O Si Si O O O Si O O O Si O O Si O O Si Si Si O Si O O O O Si O O Si Si Si O Si Si O O O O Hf Hf O Hf Hf O O O Hf Hf O O O O O O O O O O Hf O O O Hf Hf Hf O O O O O O Hf O Hf O O O O O O O O O Hf Hf Hf O O O Hf O O O Hf O O Hf Hf Hf O O Hf O O Hf O O Hf O Hf Ti Ti O O O O O Ti O O O O Ti Ti O Ti O Yb O O O O Yb", "tags": "10001011111010010011000010101010111011110000100001011100011010100010011012111211221212221212222112122111222112121122222121111112121121222211112211111111111111111111111", "positions_angstrom": [[10.032, 10.442, 10.15], [2.773, 7.508, 6.17], [5.548, 6.995, 6.974], [3.584, 1.217, 7.915], [2.958, 0.236, 12.945], [3.217, 6.475, 8.68], [10.218, 5.134, 10.724], [0.636, 1.161, 12.16], [1.03, 8.369, 9.835], [0.994, 7.939, 11.407], [8.017, 2.398, 9.626], [2.497, 7.604, 7.77], [2.223, 1.297, 12.005], [8.548, 8.969, 6.012], [0.393, 4.509, 6.749], [4.747, 8.982, 14.181], [6.854, 7.806, 7.486], [10.115, 5.268, 9.112], [3.668, 1.498, 9.504], [2.573, 8.184, 11.953], [9.142, 8.653, 8.582], [6.147, 5.694, 6.213], [2.276, 0.732, 5.783], [8.913, 0.657, 7.549], [0.855, 4.095, 11.169], [10.33, 0.14, 5.405], [8.836, 0.283, 12.768], [8.212, 4.478, 7.456], [10.09, 10.482, 11.817], [4.796, 1.503, 5.633], [8.771, 4.514, 11.162], [2.027, 4.667, 6.702], [3.325, 6.604, 10.271], [6.201, 9.849, 12.058], [5.076, 1.066, 10.186], [0.05, 9.358, 9.003], [5.245, 3.703, 9.564], [0.168, 9.021, 12.268], [2.733, 2.797, 12.332], [7.282, 8.192, 13.901], [6.69, 4.342, 6.913], [7.545, 0.778, 5.289], [4.416, 7.71, 6.018], [2.776, 3.269, 6.293], [5.854, 10.14, 10.502], [5.593, 3.934, 8.055], [2.401, 5.958, 5.735], [9.656, 5.201, 7.564], [9.346, 6.672, 6.953], [7.47, 2.493, 12.386], [8.824, 0.057, 6.017], [1.626, 3.985, 12.618], [5.949, 8.596, 13.136], [1.901, 7.933, 14.682], [1.202, 10.078, 6.11], [2.55, 5.073, 8.191], [4.798, 6.534, 8.334], [0.142, 6.552, 11.41], [2.472, 0.962, 10.395], [6.364, 1.635, 6.046], [6.265, 4.036, 10.68], [6.475, 1.238, 7.628], [7.74, 3.275, 11.046], [3.366, 1.736, 6.4], [7.773, 1.135, 8.612], [0.888, 9.844, 7.701], [3.982, 7.83, 11.148], [8.456, 7.984, 7.278], [6.737, 3.186, 5.801], [3.792, 3.152, 9.728], [7.198, 10.387, 9.601], [1.851, 8.677, 5.517], [4.776, 3.888, 15.971], [4.541, 2.233, 23.285], [2.428, 4.222, 15.632], [8.026, 3.316, 19.504], [1.046, 8.739, 19.543], [2.79, 1.084, 23.709], [9.801, 10.015, 19.97], [6.327, 8.095, 16.572], [2.788, 10.15, 22.182], [6.293, 10.149, 22.18], [0.663, 3.379, 13.763], [4.54, 3.486, 21.704], [1.055, 4.979, 18.221], [6.293, 8.776, 23.65], [9.791, 8.775, 23.662], [8.052, 8.738, 21.699], [2.161, 5.415, 13.086], [2.788, 6.337, 23.711], [3.342, 6.555, 16.438], [4.541, 0.761, 21.895], [9.788, 4.895, 22.186], [8.04, 6.014, 21.891], [6.292, 1.084, 23.708], [2.712, 2.261, 19.104], [9.745, 6.13, 18.072], [4.54, 7.483, 23.282], [8.04, 3.74, 16.237], [1.032, 8.737, 21.699], [8.043, 3.488, 21.702], [2.672, 7.534, 19.653], [6.415, 5.101, 16.438], [2.849, 4.694, 20.084], [1.04, 0.764, 21.893], [2.787, 4.897, 22.189], [4.539, 6.011, 21.896], [1.004, 3.498, 19.605], [6.301, 4.504, 20.088], [6.292, 3.525, 23.657], [9.892, 7.515, 19.548], [8.043, 0.764, 21.89], [4.423, 10.224, 18.004], [9.764, 4.668, 20.101], [1.039, 3.486, 21.706], [2.786, 8.776, 23.65], [6.29, 6.336, 23.709], [8.043, 2.231, 23.284], [6.29, 4.898, 22.186], [4.617, 3.405, 19.583], [4.542, 8.736, 21.699], [6.104, 2.161, 19.052], [2.743, 9.996, 20.105], [8.044, 8.729, 15.737], [4.28, 4.47, 17.904], [6.287, 9.594, 20.05], [8.101, 2.186, 17.523], [8.042, 7.483, 23.282], [8.299, 4.644, 18.071], [9.786, 3.523, 23.66], [8.136, 8.811, 19.542], [2.811, 0.938, 17.563], [1.037, 7.484, 23.283], [4.502, 5.153, 14.436], [9.787, 6.332, 23.711], [9.791, 10.145, 22.184], [9.79, 1.08, 23.711], [1.038, 6.012, 21.895], [4.396, 8.896, 19.55], [4.836, 7.09, 18.647], [0.985, 1.98, 16.768], [2.856, 6.053, 18.296], [2.79, 3.526, 23.661], [1.04, 2.23, 23.288], [7.944, 1.411, 13.954], [6.272, 6.658, 17.574], [4.219, 1.974, 16.593], [1.195, 10.031, 17.929], [9.932, 2.24, 19.348], [8.034, 9.873, 17.772], [9.95, 4.56, 16.109], [2.998, 9.372, 14.178], [4.673, 8.992, 10.173], [6.409, 2.743, 15.422], [5.165, 7.457, 12.182], [9.053, 2.37, 14.936], [0.735, 3.408, 15.58], [1.101, 8.806, 16.262], [7.573, 7.041, 18.786], [2.934, 5.864, 14.782], [1.062, 7.494, 17.597], [6.22, 0.931, 17.147], [10.039, 9.565, 15.877], [8.981, 7.133, 16.519], [2.508, 10.126, 15.758], [7.294, 0.196, 15.212], [9.802, 0.757, 17.77]]}, "structure_after_r2SCAN": {"cell_angstrom": [10.5, 10.5, 29.0], "elements": "O Si Si O O Si Si O O Si O O Si O O O O O Si O O O O O O O O O Si O O Si O O O Si Si O O O Si O O O Si O O Si O O Si Si Si O Si O O O O Si O O Si Si Si O Si Si O O O O Hf Hf O Hf Hf O O O Hf Hf O O O O O O O O O O Hf O O O Hf Hf Hf O O O O O O Hf O Hf O O O O O O O O O Hf Hf Hf O O O Hf O O O Hf O O Hf Hf Hf O O Hf O O Hf O O Hf O Hf Ti Ti O O O O O Ti O O O O Ti Ti O Ti O Yb O O O O Yb", "tags": "10001011111010010011000010101010111011110000100001011100011010100010011012111211221212221212222112122111222112121122222121111112121121222211112211111111111111111111111", "positions_angstrom": [[10.076, 10.483, 10.094], [2.773, 7.508, 6.17], [5.548, 6.995, 6.974], [3.584, 1.217, 7.915], [3.095, 0.218, 12.782], [3.217, 6.475, 8.68], [10.208, 5.101, 10.731], [0.659, 1.088, 12.198], [1.012, 8.333, 9.802], [0.992, 7.914, 11.382], [7.994, 2.437, 9.564], [2.497, 7.604, 7.77], [2.23, 1.268, 11.952], [8.548, 8.969, 6.012], [0.393, 4.509, 6.749], [4.795, 8.846, 14.084], [6.854, 7.806, 7.486], [10.115, 5.268, 9.112], [3.657, 1.51, 9.501], [2.584, 8.202, 11.868], [9.142, 8.653, 8.582], [6.147, 5.694, 6.213], [2.276, 0.732, 5.783], [8.913, 0.657, 7.549], [0.77, 4.006, 11.227], [10.33, 0.14, 5.405], [8.713, 0.247, 12.509], [8.212, 4.478, 7.456], [10.076, 10.47, 11.767], [4.796, 1.503, 5.633], [8.742, 4.521, 11.147], [2.027, 4.667, 6.702], [3.323, 6.569, 10.26], [6.166, 9.81, 12.002], [5.054, 1.056, 10.177], [0.05, 9.358, 9.003], [5.199, 3.787, 9.558], [0.142, 8.998, 12.202], [2.744, 2.768, 12.269], [7.363, 8.051, 13.656], [6.69, 4.342, 6.913], [7.545, 0.778, 5.289], [4.416, 7.71, 6.018], [2.776, 3.269, 6.293], [5.838, 10.136, 10.46], [5.593, 3.934, 8.055], [2.401, 5.958, 5.735], [9.656, 5.201, 7.564], [9.346, 6.672, 6.953], [7.296, 2.463, 12.227], [8.824, 0.057, 6.017], [1.628, 3.925, 12.638], [5.989, 8.502, 13.02], [1.889, 7.957, 14.406], [1.202, 10.078, 6.11], [2.55, 5.073, 8.191], [4.798, 6.534, 8.334], [0.166, 6.516, 11.388], [2.416, 0.975, 10.324], [6.364, 1.635, 6.046], [6.263, 4.165, 10.609], [6.475, 1.238, 7.628], [7.685, 3.316, 10.976], [3.366, 1.736, 6.4], [7.773, 1.135, 8.612], [0.888, 9.844, 7.701], [3.986, 7.832, 11.075], [8.456, 7.984, 7.278], [6.737, 3.186, 5.801], [3.778, 3.16, 9.712], [7.193, 10.386, 9.576], [1.851, 8.677, 5.517], [4.852, 3.733, 15.611], [4.62, 2.225, 22.794], [2.762, 4.252, 15.42], [7.993, 3.211, 19.089], [1.104, 8.627, 19.119], [2.869, 1.077, 23.218], [9.847, 9.96, 19.505], [6.474, 7.709, 16.275], [2.867, 10.143, 21.691], [6.372, 10.141, 21.689], [0.839, 3.323, 13.912], [4.62, 3.478, 21.212], [1.208, 4.78, 17.596], [6.372, 8.768, 23.159], [9.87, 8.767, 23.17], [8.131, 8.73, 21.208], [2.17, 5.397, 12.956], [2.868, 6.329, 23.22], [3.517, 6.677, 16.083], [4.62, 0.754, 21.403], [9.867, 4.888, 21.695], [8.119, 6.006, 21.4], [6.371, 1.076, 23.217], [2.856, 2.207, 18.894], [9.808, 5.986, 17.717], [4.619, 7.476, 22.791], [8.109, 3.581, 15.844], [1.112, 8.73, 21.208], [8.122, 3.48, 21.21], [2.769, 7.504, 19.276], [6.519, 4.877, 15.987], [2.895, 4.696, 19.589], [1.119, 0.757, 21.402], [2.866, 4.889, 21.698], [4.618, 6.003, 21.404], [1.061, 3.384, 19.112], [6.354, 4.502, 19.615], [6.371, 3.518, 23.165], [9.973, 7.461, 19.131], [8.122, 0.757, 21.399], [4.566, 10.05, 17.561], [9.974, 4.718, 19.585], [1.119, 3.479, 21.215], [2.866, 8.769, 23.159], [6.37, 6.328, 23.218], [8.122, 2.224, 22.793], [6.37, 4.89, 21.694], [4.661, 3.362, 19.14], [4.621, 8.728, 21.208], [6.186, 2.109, 18.749], [2.86, 10.015, 19.528], [8.092, 8.609, 15.492], [4.475, 4.516, 17.496], [6.375, 9.531, 19.595], [8.133, 2.077, 17.174], [8.121, 7.476, 22.79], [8.279, 4.562, 17.685], [9.865, 3.516, 23.169], [8.207, 8.686, 19.121], [2.92, 0.736, 17.491], [1.116, 7.477, 22.792], [4.709, 5.061, 14.073], [9.866, 6.324, 23.22], [9.87, 10.138, 21.693], [9.87, 1.073, 23.22], [1.117, 6.004, 21.404], [4.523, 8.778, 19.123], [4.924, 6.958, 18.349], [1.073, 2.09, 16.836], [2.974, 6.053, 17.896], [2.87, 3.518, 23.17], [1.119, 2.223, 22.797], [7.74, 1.307, 13.748], [6.361, 6.308, 17.338], [4.272, 1.926, 16.512], [1.186, 9.966, 17.576], [9.914, 2.215, 19.052], [8.058, 9.756, 17.391], [9.923, 4.522, 15.819], [3.061, 9.351, 14.019], [4.667, 8.983, 10.086], [6.418, 2.504, 15.044], [5.183, 7.393, 12.055], [8.98, 2.197, 14.59], [1.016, 3.594, 15.74], [1.063, 8.754, 15.948], [7.685, 6.882, 18.472], [3.214, 5.891, 14.465], [1.2, 7.387, 17.277], [6.261, 0.818, 16.825], [10.033, 9.583, 15.537], [9.201, 7.128, 16.214], [2.518, 10.126, 15.558], [7.196, -0.016, 14.968], [9.812, 0.669, 17.512]]}, "run_times": ["melt and quench of 2 cells with the learned potential PET-MAD, 64 runs (167 atoms): 2,597 to 5,814 s each on 4 vCPUs (AMD EPYC, Intel Xeon).", "r²SCAN relaxation in VASP, 128 runs (167 atoms): 1,083 to 16,173 s each on 16 vCPUs (AMD EPYC, Intel Xeon).", "HSE06 single point in VASP, 4 runs (167 atoms): 1,856 to 2,210 s each on 16 vCPUs (AMD EPYC, Intel Xeon)."]}